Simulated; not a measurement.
{"formula": "Y2Ge2O7", "space_group": "Fd-3m", "property": "doping limits", "method": {"name": "r²SCAN supercells of the charged native defects, at one k-point, corrected for their size, and set against HSE06's band edges", "program": "VASP 6.6.1, with our DFT code for the band edges and the permittivity, and pydefect 0.10.1 for the correction", "known_error": "Where two crystals' limits differed by 0.75 eV or more, the one with the lower value had reached the higher measured carrier density in 26 of 26 p-type pairs, mostly against three oxides, and 36 of 47 n-type ones, and in wide gaps the limits can be too hopeful by 0.7 eV or more."}, "notes": ["The limits are from vacancies of Y, Ge and O; interstitial Y, Ge and O; the antisites O on Y, O on Ge, Y on O, Ge on O, Ge on Y and Y on Ge. Net charges are in brackets, with any spin. With its electrons paired, each is taken at its usual charges, or, if it has none, at growing charges of both signs, up to one that is too great for it, and beyond 4 only as far as its ions' full charges lead. Unpaired electrons are tried where one of those states has a level for them. A listed state needn't be the defect's stable one anywhere in the gap, and at a high charge may include carriers that the host traps beside it. The supercell has 88 atoms, and its images lie 9.9 Å apart. There, at one mean-value k-point, away from Γ, VASP relaxed 106 defect structures with PBEsol, and then, with r²SCAN, each defect's best at each charge that it held. A relaxation stops, often at its first step in the second functional, once it is predicted to gain under 4 meV more in the first or 8 meV in the second, and that gain is counted. One that runs out of steps may have up to 50 meV left. The size correction (after Kumagai and Oba) uses a static permittivity of 16.7.", "A limit is the Fermi level at which the first of these native defects costs nothing, and says nothing of whether a dopant dissolves or is shallow.", "The remaining notes are on the crystal's structure and ground state.", "The gap in r²SCAN is typically 20 to 30% too narrow, by our tests."], "caution": "Some of these results are doubtful; see the notes after them.", "values": {"host_band_gap_eV": 5.19, "p_type_limit_above_valence_band_eV": 1.29, "n_type_limit_below_conduction_band_eV": 0.81, "growth_for_these_limits": "the best for each doping"}, "structure": {"origin_choice": 2, "cell": {"a": 9.915}, "sites": [["Y", "16c", 0, 0, 0], ["Ge", "16d", 0.5, 0.5, 0.5], ["O", "8a", 0.125, 0.125, 0.125], ["O", "48f", 0.4236, 0.125, 0.125]], "relaxed_in": "r²SCAN", "starting_structure": "a calculated one from the Materials Project"}, "ground_state": {"method": "r²SCAN", "program": "our DFT code", "energy_above_hull_meV_per_atom": 0, "magnetic_order": "none"}, "notes_on_the_results": {"notes": ["Aligned by the mean electrostatic potential, HSE06's valence-band top lies 0.81 eV below r²SCAN's, and its conduction-band bottom 0.31 eV above r²SCAN's, whose gap is 4.07 eV with the supercell's settings. The chemical potentials are bounded by the crystal's competing phases, calculated in our DFT code with r²SCAN at 0 K, and by O₂ at 1000 K and 1 bar, with free energies from CODATA and the NIST-JANAF tables. Any lower form of its own formula is ignored.", "p-type limit: 1.29 eV, counted from the valence-band top into the gap. With the Fermi level there, the O vacancy (2+) costs nothing. This is in the growth that favours p-type doping most, with chemical potentials, counted from the elements at 0 K, of −8.06 eV for Y, −3.79 eV for Ge and −1.10 eV for O, in equilibrium with O₂ gas at 1000 K and 1 bar and solid Y₂GeO₅ from the Materials Project.", "In that growth, with the Fermi level at the valence-band top, the formation energies, in the order in which the donors would pin it, are −2.57 eV for the O vacancy (2+), −2.47 eV for interstitial Ge (4+), −3.70 eV for Ge on O (6+), −0.63 eV for Ge on Y (2+, spin 1/2), −0.77 eV for Ge on O (5+, spin 1/2), −0.42 eV for Y on O (5+), 0.05 eV for Ge on Y (+), 0.24 eV for Ge on O (4+), 1.17 eV for interstitial Ge (3+, spin 1/2), 1.23 eV for interstitial Y (3+), 2.20 eV for Y on O (4+, spin 1/2), 0.90 eV for the O vacancy (+, spin 1/2), 2.94 eV for Ge on O (3+, spin 1/2), 4.55 eV for Y on O (3+), 3.14 eV for interstitial Ge (2+), 6.01 eV for O on Ge (3+, spin 3/2), 5.46 eV for Ge on O (2+), 6.35 eV for interstitial Y (2+, spin 1/2), 6.93 eV for O on Ge (2+, spin 1), 8.04 eV for Y on O (2+, spin 1/2), 6.92 eV for O on Y (+, spin 1), 8.04 eV for O on Ge (+, spin 1/2), 8.44 eV for interstitial Ge (+, spin 1/2), 9.52 eV for Ge on O (+, spin 1/2) and 11.32 eV for Y on O (+). Around the O vacancy (2+), its 2 nearest Ge (at first 1.91 Å away) move about 0.2 Å outwards.", "n-type limit: 0.81 eV, counted from the conduction-band bottom into the gap. With the Fermi level there, the Y vacancy (3−) costs nothing. This is in the growth that favours n-type doping most, with chemical potentials, counted from the elements at 0 K, of −5.22 eV for Y, 0.00 eV for Ge and −2.99 eV for O, in equilibrium with elemental Ge and solid Y₂GeO₅ from the Materials Project.", "In that growth, with the Fermi level at the conduction-band bottom, the formation energies, in the order in which the acceptors would pin it, are −2.43 eV for the Y vacancy (3−), −0.06 eV for the Ge vacancy (4−), 0.06 eV for O on Y (5−), 0.55 eV for O on Y (4−, spin 1/2), 0.18 eV for Y on Ge (−), 1.21 eV for the Y vacancy (2−, spin 1/2), 1.85 eV for O on Y (3−), 0.67 eV for Ge on Y (−), 4.67 eV for O on Ge (6−), 1.62 eV for interstitial O (2−), 2.69 eV for the Ge vacancy (3−, spin 1/2), 5.20 eV for O on Ge (4−), 6.92 eV for O on Ge (5−, spin 1/2), 6.96 eV for O on Ge (3−, spin 1/2), 5.53 eV for O on Y (2−, spin 1/2), 5.98 eV for Ge on O (2−), 3.20 eV for interstitial O (−, spin 1/2), 8.51 eV for O on Ge (2−), 16.62 eV for Y on O (3−), 6.47 eV for Ge on O (−, spin 1/2), 16.73 eV for Y on O (2−, spin 1/2), 8.68 eV for O on Y (−), 11.23 eV for Y on O (−) and 11.24 eV for O on Ge (−, spin 1/2). Where a defect costs more at a greater charge, by these energies it never takes that charge with the Fermi level in the gap. Around the Y vacancy (3−), its 8 nearest O (at first 2.15 to 2.46 Å away) move by up to 0.2 Å outwards.", "HSE06 often falls short in a gap this wide. DD-RSH-CAM, a hybrid whose exact exchange follows the crystal's screening in r²SCAN, puts the band edges 6.6 eV apart, by our DFT code and without spin–orbit coupling. In oxides that is often 0.5 eV or more too wide. With its edges in place of HSE06's, the same defects would give a p-type limit of 2.23 eV and an n-type limit of 1.23 eV. In our tests on four oxides and nitrides, published n-type limits lay within about 0.2 eV of DD-RSH-CAM's, and three p-type ones between the two hybrids'.", "O on Y (3+), O on Y (2+) and O on Ge (4+) are left out, since each doesn't hold that charge here, and takes electrons from the valence band or from distant atoms. Ge on O (4−) and Ge on O (3−) are left out, since each doesn't hold that charge here, and gives electrons to the conduction band or to distant atoms. Whether a defect holds a charge was tested only in PBEsol or r²SCAN, so a state that is left out might be held with the Fermi level between r²SCAN's band edge and HSE06's. A hole or an electron in a wide orbital that is made of a band's own states is taken to move with that band's edge from r²SCAN to HSE06. The formation energies above include that change, which is 0.31 eV for interstitial Y (2+, spin 1/2) and 0.31 eV for interstitial Ge (+, spin 1/2)."]}, "run_times": {"this_property": ["Our DFT code, r²SCAN single point (22 atoms, 4×4×4 k-mesh): 6 s on 4 vCPUs (Intel Xeon 6975P-C).", "Our DFT code, HSE06 single point with band energies, 2 runs (22 atoms, 3×3×3 k-mesh, bands at 1 k-point): 18 to 24 s each on 16 vCPUs (AMD EPYC).", "Our DFT code, r²SCAN single point with band energies (22 atoms, 4×4×4 k-mesh, bands at 4 k-points): 7 s on 4 vCPUs (Intel Xeon 6975P-C).", "Our DFT code, r²SCAN DFPT Γ-point phonons, permittivity and Born charges with their ground state (22 atoms, 4×4×4 k-mesh, further k-points of its own for the field's response): 7.3 min on 4 vCPUs (AMD EPYC 7R43).", "pydefect, finite-size charge corrections, 158 runs: 2 to 4 s each on 4 vCPUs (AMD EPYC), summing to 7.6 min.", "Our DFT code, r²SCAN DFPT permittivity and Born charges with their ground state (22 atoms, 4×4×4 k-mesh, further k-points of its own for the field's response): 17 s on 4 vCPUs (AMD EPYC 9R45).", "Our DFT code, RPA@r²SCAN dielectric matrix at one q-point with its ground state (22 atoms, 4 k-points, 1,017 empty bands, 150 eV screening cutoff): 25 s on 16 vCPUs (AMD EPYC).", "Our DFT code, DD-RSH-CAM single point (22 atoms, 3×3×3 k-mesh): 22 s on 16 vCPUs (Intel Xeon 6975P-C).", "Our DFT code, DD-RSH-CAM's screened stand-in single point with band energies, 2 runs (22 atoms, 3×3×3 k-mesh, bands at 1 k-point): 22 to 39 s each on 16 vCPUs.", "Its runs, timed or not, include those on the perfect crystal, and any on an element, but not those behind its hull of competing phases."]}}